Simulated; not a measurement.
{"formula": "BiTaO4", "space_group": "Pnc2", "property": "surface energy and band edges", "of": {"face": "(0 0 1)", "terminations": ["2 O, with Bi at 0.59 Å beneath it as cut", "2 O, with Ta at 0.55 Å beneath it as cut"]}, "method": {"name": "r²SCAN on a slab", "program": "dft"}, "notes": ["The cut breaks 6.9 Bi–O (2.23 Å) and 6.9 Ta–O (2.30 Å) bonds per nm², for the two new faces together.", "The slab's two sides differ, so its energy and stress are their means, and any pair of numbers is in the order of the terminations.", "The slab is bare and stoichiometric. A learned potential (PET-OMat) chose its cut.", "The values leave out spin–orbit coupling.", "The remaining notes are on the crystal's structure and ground state.", "With spin–orbit coupling a gap in r²SCAN is usually too narrow, so it needn't be nearer the real one than the gap without."], "caution": "Some of these results are doubtful; see the notes after them.", "values": {"mean_surface_energy_J_per_m2": null, "ionisation_energy_eV": null, "electron_affinity_eV": null}, "structure": {"cell": {"a": 5.431, "b": 5.301, "c": 5.718}, "sites": [["Bi", "2a", 0, 0, 0], ["Ta", "2b", 0.5, 0, 0.3983], ["O", "4c", 0.2023, 0.1644, 0.3031], ["O", "4c", 0.3573, 0.742, 0.1037]], "relaxed_in": "r²SCAN", "starting_structure": "a calculated one from the Alexandria database", "slab": {"atoms": 36, "thickness_A": 17.2, "surface_cell": {"a": 5.3, "b": 5.43, "gamma": 90.0}}}, "ground_state": {"method": "r²SCAN", "program": "dft", "energy_above_hull_meV_per_atom": 61, "magnetic_order": "none"}, "notes_on_the_results": {"notes": ["As cut, the slab has an electric field inside, from a polar cut or from charge that passes between its sides, and it wasn't relaxed. Another termination of this face needn't have one. Such a field tilts a slab's levels, and makes its energy depend on its thickness. So its figures are unreliable, and none is given as a value.", "The remaining notes are on the crystal's structure and ground state.", "The crystal lies 61 meV per atom above another structure of this formula, a measured one (COD 1532721) in space group Pnna.", "Without spin–orbit coupling, a wide gap in r²SCAN of an oxide of Bi is typically within about 10% of the measured edge of absorption."], "on_the_method": {"known_error": "None applies, since it gives no value."}}, "run_times": {"this_property": ["The learned potential PET-OMat, first guess at the structure, which DFT may not use (12 atoms): 8 s on 4 vCPUs (AMD EPYC).", "The learned potential PET-OMat, screening and relaxations of candidate slabs, 4 runs (at most 128 atoms): from 53 s (1 face) to 10 min (13 faces) on 16 vCPUs, summing to 15 min.", "r²SCAN single point, 7 runs: from 15 s (36 atoms, 16 k-points, cell with vacuum) to 2.7 min (60 atoms, 77 k-points, cell with vacuum) on 16 vCPUs (AMD EPYC), summing to 5.3 min.", "r²SCAN single point, 8 runs: from 9 s (12 atoms, 80 k-points) to 26 s (24 atoms, 16 k-points, cell with vacuum) on 4 vCPUs (AMD EPYC), summing to 1.9 min.", "r²SCAN relaxation in a fixed cell, 4 runs (cell with vacuum): from 15 s (24 atoms, 9 k-points, 8 steps) to 28 s (36 atoms, 12 k-points, 9 steps) on 16 vCPUs (AMD EPYC), summing to 88 s.", "r²SCAN single point with band energies, 2 runs (36 atoms, 16 k-points, bands at 38 k-points, cell with vacuum): 44 to 46 s each on 16 vCPUs (AMD EPYC).", "r²SCAN single point with band energies, 2 runs (12 atoms, bands at 1 k-point): 8 s (36 k-points) and 8 s (54 k-points) on 4 vCPUs (AMD EPYC).", "HSE06 single point with band energies (12 atoms, 36 k-points, bands at 6 k-points): 19 s on 16 vCPUs (AMD EPYC).", "HSE06 single point, 2 runs (24 atoms, 9 k-points, cell with vacuum): 24 to 25 s each on 16 vCPUs (AMD EPYC).", "Together these used 6.6 vCPU-hours.", "These runs were for 5 cuts of its faces together."]}}